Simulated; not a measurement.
{"formula": "Hf2Se3", "space_group": "C2/c", "property": "plasma frequency and Fermi velocity", "method": {"name": "r²SCAN", "program": "The DFT code and BoltzTraP2 26.3.1", "known_error": "In our tests on 28 metals, its plasma frequencies missed the measured ones by 13% in the median and were mostly too high, most of all in the magnets Fe and FeSn, at 1.7 and 2.6 times the measured."}, "notes": ["BoltzTraP2 interpolated the bands from 705 irreducible k-points. The sums over the Fermi surface are at 300 K, without spin–orbit coupling. The plasma frequency is Drude's, unscreened. All electrons are taken to have one mean free path λ, which isn't calculated. Correlations that make electrons heavier are left out."], "values": {"plasma_frequency_eV": 4.22, "rms_fermi_velocity_1e5_m_per_s": 6.12, "resistivity_times_mean_free_path_1e-16_ohm_m2": 18.0, "lowest_plasma_frequency_eV": 2.57, "highest_plasma_frequency_eV": 5.34, "resistivity_times_mean_free_path_along_best_axis_1e-16_ohm_m2": 11.6, "resistivity_times_mean_free_path_along_worst_axis_1e-16_ohm_m2": 45.2}, "structure": {"cell": {"a": 6.529, "b": 11.262, "c": 6.457, "beta": 109.58}, "sites": [["Hf", "4e", 0, 0.2469, 0.25], ["Hf", "4e", 0, 0.9192, 0.25], ["Se", "4c", 0.25, 0.25, 0], ["Se", "8f", 0.236, 0.4208, 0.5023]], "relaxed_in": "r²SCAN", "starting_structure": "a calculated one from the Alexandria database"}, "ground_state": {"method": "r²SCAN", "program": "dft", "energy_above_hull_meV_per_atom": 84, "magnetic_order": "none"}, "notes_on_the_results": {"notes": ["The plasma frequency is 5.34 eV at 19° from the normal to the ab plane, 4.29 along b and 2.57 at 19° from a, with a root mean square of 4.22. On their own k-mesh, these sums have 0.41 states per eV and atom at the Fermi level.", "The resistivity times λ is 11.6 × 10⁻¹⁶ Ω m² at 19° from the normal to the ab plane, 17.2 along b and 45.2 at 19° from a, with a harmonic mean of 18.0.", "The remaining notes are on the crystal's structure and ground state.", "Another structure of this formula, one from the Materials Project in space group Cc, lies 66 meV per atom below the crystal."]}, "run_times": {"this_property": ["r²SCAN single point with band energies, 5 runs (10 atoms, 6×6×6 k-mesh): from 14 s (bands at 100 k-points) to 52 s (bands at 705 k-points) on 16 vCPUs (Intel Xeon), summing to 3.0 min.", "BoltzTraP2, band interpolation and Boltzmann transport, 3 runs (10 atoms): from 4 s (4 bands, 100 irreducible k-points) to 8 s (5 bands, 705 irreducible k-points) on 4 vCPUs (Intel Xeon), summing to 17 s.", "Together these used 49 vCPU-minutes."]}}